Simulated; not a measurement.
{"formula": "FeNi2AuN", "space_group": "P4/mmm", "property": "magnetocrystalline anisotropy and orbital moments", "method": {"name": "r²SCAN with spin–orbit coupling, in the projected form, by second variation, summed by tetrahedra", "program": "dft", "known_error": "On 20 ferromagnetic metals in our tests, given their measured structures and orders, it had the measured easy direction for 16 and the anisotropy constant within a factor of two for 10, but another order can reverse its sign. r²SCAN has no unique form for spins that can tilt. On 60 random magnets with small cells, in the DFT code but with smearing, older PAW data and coarser k-meshes, the spin–orbit part in its multicollinear form, which we trust less, differed from the projected form's by a median of 21%, and had the other sign for 6. In the projected form, second variation came within 10% of self-consistent runs for 56 of the 58 of those that had both."}, "notes": ["With so heavy an element, second variation can be a third off a self-consistent result.", "The anisotropy is for 0 K, and includes the dipolar energy. We haven't tested the orbital moments against measurements.", "The remaining notes are on the crystal's structure and ground state.", "r²SCAN can give a metal moments that are too large, or that the real one lacks, and can choose the wrong order."], "values": {"anisotropy_constant_MJ_per_m3": -4.04, "anisotropy_energy_meV_per_magnetic_atom": -1.4, "easy_plane_at_right_angles_to": "c", "direction_is_clear_of_the_k_point_error": true, "orbital_moments_μB": {"spins along c": {"Fe": 0.047, "Au": 0.035}, "spins along a": {"Fe": 0.011, "Au": 0.026}}}, "structure": {"cell": {"a": 3.832, "c": 3.855}, "sites": [["Fe", "1a", 0, 0, 0], ["Ni", "2e", 0, 0.5, 0.5], ["Au", "1c", 0.5, 0.5, 0], ["N", "1b", 0, 0, 0.5]], "relaxed_in": "r²SCAN", "starting_structure": "a calculated one from the Alexandria database"}, "ground_state": {"method": "r²SCAN", "program": "dft", "energy_above_hull_meV_per_atom": 0, "magnetic_order": "antiferromagnetic"}, "notes_on_the_results": {"notes": ["In the calculated order, spins are parallel out to 3.83 Å, and opposed in all of the Fe–Fe pairs at 3.85 Å and in none at 5.42 Å. The real crystal's pattern can be another.", "Spin–orbit coupling is added to the collinear state by second variation. In r²SCAN the spin moments within atomic spheres are Fe ±2.73, Au ±0.05 μB.", "The spins lie in the plane at right angles to c. Along c they cost 1.43 meV per magnetic atom more, so K = −4.04 MJ/m³, to within about 0.32 from the k-points and how they are summed.", "In meV per magnetic atom, the energy along a less that along c is made of −1.14 from spin–orbit coupling in second variation with smearing, −0.23 from removing the smearing and −0.06 from the dipolar fields between the atoms (without a sample's shape). Half the change in each element's spin–orbit energy is Fe +0.37, Ni −0.49, Au −0.81, N +0.00. That splits what two elements cause together equally between them, and would add up to the first part if second order were exact.", "Orbital moments are means over a site's atoms, projected on orthogonalised (Löwdin) atomic orbitals, in second variation, and positive where parallel to the atom's spin.", "The dipolar part is summed over the spin density of the run without spin–orbit coupling. It leaves out each atom's field on itself, taking an atom to be all the points that lie nearest to it. With touching spheres as the atoms, it would be −0.07 meV per magnetic atom, in place of −0.06.", "In its projected form, r²SCAN sees the spin density only along the direction that is being tested, so a tilt of the spins away from that direction has no exchange field.", "The finest k-mesh has 11,664 points. The directions' energies are summed on it by tetrahedra, which have no smearing but converge more slowly with the k-mesh. The density, the spin and orbital moments and the elements' shares have a Gaussian smearing of 0.1 eV. The PAW data and the cutoff, of 561 eV, are the defaults of the DFT code."]}, "run_times": {"this_property": ["r²SCAN single point (10 atoms, 432 k-points, spin-polarised): 32 s on 4 vCPUs (Intel Xeon).", "NumPy and SciPy, dipolar sum over the spin density: 6 s on 4 vCPUs (Intel Xeon).", "r²SCAN single point with force-theorem magnetic anisotropy, continued from the converged state, 2 runs (10 atoms, 432 k-points, spin-polarised): 4.9 min (3,456-point k-mesh for the non-self-consistent bands) and 9.8 min (11,664-point k-mesh for the non-self-consistent bands) on 4 vCPUs (Intel Xeon).", "Together these used 61 vCPU-minutes."]}}